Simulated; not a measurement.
{"step": "SiBrN(CH3)2* → SiN(CH3)2* + Br*", "face": "HfSi(210)", "about": "Part of a network of reactions for the thermal atomic layer deposition of HfSi on itself. The slab was cut from the crystal at rev-vdW-DF2's lattice (a = 6.878, b = 3.778, c = 5.234 Å), and is 6.0 Å thick, with its lowest 42% of atoms held and Si outermost. In rev-vdW-DF2 it had the lowest surface energy of 39 endings of 9 low-index faces that aren't polar, each in its smallest cell, at chemical potentials midway between those of the film's equilibria with its two neighbouring solids. In rev-vdW-DF2's tests of this slab with Cl, CO and an adatom, a finer k-mesh than the energies' moved an energy of adsorption by up to 0.004 eV (0.2%), a wider cell (where the site was the same) by 0.009 eV (0.5%), and more held layers by 0.07 eV (4.1%), where the percentages are of those energies' mean size.", "method": "Plane-wave PAW DFT in our DFT code. rev-vdW-DF2 made the structures and vibrations, from starts that learned potentials proposed, and r²SCAN+rVV10, optB88-vdW and RPBE are single points on those structures. optB88-vdW is close kin to rev-vdW-DF2, so their agreement shows little, and RPBE has no dispersion, so it binds large fragments too weakly. A star marks what is adsorbed. Each fragment is alone in its cell on a clean face, where a film that grows is crowded and rough. Energies are electronic, with no zero-point energy unless they say so. The slab is Hf24Si24, with its lowest 20 atoms held, in a cell of 1.07 nm² by 25 Å, with a dipole correction. Its k-mesh is 2×2 shifted for structures and 3×3 for energies, which are extrapolated from a Gaussian smearing of 0.2 eV. Each energy had a search for lower electronic states. rev-vdW-DF2's also tested for a magnet, and the other methods have spin only where it found one. Wavenumbers are with the slab held still, so by the reduced mass the stretch of a bond to one of its atoms is too low, by up to about half where that atom is much the lighter. Reactants and products are each at their lowest found, and apart, from runs that aren't among those timed here. Atoms count as bonded within 1.22 times the sum of their covalent radii plus 0.1 Å, and hollows of different stacking aren't told apart.", "search": "The learned potential PET-MAD began 18 scans and 40 guesses with the bonds half made, and refined the lowest, which it also tried at 24 other places. Another learned potential climbed from 32 copies of the lowest tops. DFT tried 4 of the lowest paths, and a lower one may exist. Moves between sites and conformers are taken to be faster than the step. One calculator jumped between all these structures, which is the likely cause of any warning on its trajectory's energy.", "known_errors": ["Against 15 barriers of small molecules on Ru, Rh, Ir and NiAl, derived from measurements (three are those of functionals that match molecular beams, one of them RPBE), the mean absolute error was 0.41 eV (46% of the mean size) in rev-vdW-DF2, 0.50 (55%) in r²SCAN+rVV10, 0.35 (39%) in optB88-vdW and 0.16 (18%) in RPBE. On average rev-vdW-DF2 put the 7 from the gas 0.56 eV (77%) too low, the 5 splittings on the surface 0.29 eV (31%) too low and the 3 recombinations 0.28 eV (22%) too high. In rev-vdW-DF2, 29 differences between them of over 0.2 eV (0.87 on average) were 58% off, and 86% had the right sign. So rev-vdW-DF2 missed our pass mark (0.2 eV and 25%, with differences under 50% off and 85% right in sign). RPBE met it. Trends between faces are barely tested. No measured case had a halogen, a precursor or a large ligand, or was on Mo or a silicide.", "A random 162 steps were searched again on PET-MAD alone, about three times as hard and from another seed. In rev-vdW-DF2 its top was over 0.1 eV lower (about 14% of a typical barrier) in 24, and that much higher in 11. Only 10 of the lower ones were converged saddles that lead to the products, and those were at most 0.5 eV lower.", "As a test of the program alone, VASP made r²SCAN+rVV10 single points on the same structures for 1099 steps of smaller fragments without spin. Its barriers differed from our DFT code's by a mean 0.004 eV (0.6% of their mean size), and by at most 0.03."], "outcome": "The top is a saddle that was converged on DFT's forces, with a negative curvature along its mode. DFT relaxations from its two sides gave the structures before and after it. Those could stop at 0.05 eV/Å, so either may be a shelf and no true minimum.", "top_above_the_reactants_eV": {"rev-vdW-DF2": 0.04, "r²SCAN+rVV10": 0.09, "optB88-vdW": 0.01, "RPBE": 0.06, "range": "0.08 eV, of values near zero (0.08 eV without RPBE)"}, "reaction_energy_eV": {"rev-vdW-DF2": -0.26, "r²SCAN+rVV10": -0.28, "optB88-vdW": -0.33, "RPBE": -0.38, "range": "0.12 eV, 38% of their mean size (0.07 eV without RPBE)", "signs": "agree"}, "rates": {"about": "By transition-state theory, at kT/h over the highest in free energy of the top and the two sides, with no tunnelling, diffusion or count of equivalent paths. Where two fragments meet, a constant is per site, and is to be multiplied by both coverages. The adsorbate's atoms vibrate harmonically on a rigid slab, with imaginary modes and those under 50 cm⁻¹ raised to that, which understates the entropy of what is loosely bound.", "°C": [200, 300, 400], "forward": {"rev-vdW-DF2_zero_point_change_to_the_top_eV": -0.01, "rev-vdW-DF2_prefactor_over_the_top_at_300_°C_per_s": "3.9e+12", "log10_rate_constant_per_s": {"rev-vdW-DF2": [12.2, 12.3, 12.4], "r²SCAN+rVV10": [11.7, 11.9, 12.0], "optB88-vdW": [12.5, 12.6, 12.6], "RPBE": [12.1, 12.2, 12.3], "range": [0.8, 0.7, 0.6], "range_without_RPBE": [0.8, 0.7, 0.6]}}, "backward": {"rev-vdW-DF2_zero_point_change_to_the_top_eV": -0.01, "rev-vdW-DF2_prefactor_over_the_top_at_300_°C_per_s": "3.3e+12", "log10_rate_constant_per_s": {"rev-vdW-DF2": [9.4, 9.9, 10.3], "r²SCAN+rVV10": [8.6, 9.3, 9.8], "optB88-vdW": [9.0, 9.6, 10.0], "RPBE": [8.0, 8.8, 9.4], "range": [1.4, 1.1, 0.9], "range_without_RPBE": [0.8, 0.6, 0.5]}}}, "in_rev-vdW-DF2": {"apart": {"SiBrN(CH3)2*": "N to 1 Hf; Si to 2 Hf and 1 Si; Br to 1 Hf", "Br*": "Br to 1 Hf", "SiN(CH3)2*": "N to 1 Hf; Si to 2 Hf and 1 Si"}, "along_the_path": {"before": {"eV_against_the_top_on_the_structures_mesh": -0.04, "parting_Si10–Br11_Å": 2.5, "bonded": "N to 1 Hf; Si to 2 Hf and 1 Si; Br to 1 Hf"}, "top": {"eV_against_the_top_on_the_structures_mesh": 0.0, "parting_Si10–Br11_Å": 2.89, "bonded": "N to 1 Hf; Si to 2 Hf and 1 Si; Br to 1 Hf"}, "after": {"eV_against_the_top_on_the_structures_mesh": -0.44, "parting_Si10–Br11_Å": 4.62, "bonded": "N to 1 Hf; Si to 2 Hf and 1 Si; Br to 1 Hf"}}, "at_the_top": {"bonds_to_the_slab_Å": {"N5–Hf(s)": [2.38], "Si10–Hf(s)": [2.57, 2.94], "Si10–Si(s)": [2.89], "Br11–Hf(s)": [2.69]}, "own_bonds_Å": {"C1–N5": 1.49, "N5–C6": 1.49, "N5–Si10": 1.85, "Si10–Br11": 2.89}, "bader_charge_e": -0.76, "bader_charges_e": {"C1": 0.27, "N5": -1.41, "C6": 0.28, "Si10": 0.57, "Br11": -0.59}, "work_function_eV": {"clean": 4.4, "with_it": 4.1}, "d_band_centre_of_the_bonded_atoms_when_clean_eV": 1.4, "largest_move_of_a_slab_atom_Å": 0.23, "wavenumbers_cm-1": "62i 50 60 93 130 142 168 184 212 221 274 296 345 421 555 885 1000 1074 1085 1129 1202 1382 1408 1424 1426 1441 1445 2910 2911 2975 2983 3011 3021", "structure_Å": "C1 0.00 0.00 2.93; H2 -0.95 0.55 2.98; H3 0.26 -0.36 3.94; H4 0.78 0.68 2.58; N5 -0.16 -1.15 1.99; C6 -1.13 -2.10 2.60; H7 -2.10 -1.60 2.72; H8 -0.76 -2.43 3.58; H9 -1.26 -2.98 1.95; Si10 1.47 -1.85 1.45; Br11 1.53 -4.58 2.41; Hf(s) -0.46 -0.46 -0.27; Si(s) 0.10 -3.01 -0.82; Hf(s) 2.57 -1.78 -0.87; Hf(s) 1.91 -5.05 -0.22"}}, "run_times": ["a search for a fragment's poses with the learned potential PET-MAD (59 atoms): 410 s on 16 vCPUs (Intel Xeon).", "a search for a step's saddles with the learned potential PET-MAD (59 atoms): 656 s on 16 vCPUs (Intel Xeon).", "rev-vdW-DF2 search for a saddle and its ends in our DFT code, with the learned potential PET-MAD choosing the steps, 2 runs (59 atoms): 236 to 1,270 s each on 16 vCPUs (AMD EPYC, Intel Xeon).", "rev-vdW-DF2 relaxation of a slab in our DFT code (48 atoms): 69 s on 16 vCPUs (Intel Xeon).", "rev-vdW-DF2 single point on a slab in our DFT code, with a search for lower electronic states, 3 runs (48 to 59 atoms): 46 to 969 s each on 16 vCPUs (AMD EPYC, Intel Xeon).", "r²SCAN+rVV10 single point on a slab in our DFT code, with a search for lower electronic states, 2 runs (48 to 59 atoms): 94 to 297 s each on 16 vCPUs (AMD EPYC, Intel Xeon).", "optB88-vdW single point on a slab in our DFT code, with a search for lower electronic states, 2 runs (48 to 59 atoms): 33 to 55 s each on 16 vCPUs (AMD EPYC, Intel Xeon).", "RPBE single point on a slab in our DFT code, with a search for lower electronic states, 2 runs (48 to 59 atoms): 33 to 67 s each on 16 vCPUs (AMD EPYC, Intel Xeon).", "searches for saddles and their ends with a learned potential, and not DFT (59 atoms): 19 s on one shared H100.", "rev-vdW-DF2 force constants of an adsorbate by finite differences in our DFT code, 2 runs (59 atoms): 602 to 804 s each on 16 vCPUs (Intel Xeon)."]}